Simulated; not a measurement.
{"formula": "Fe2Pt9Ga", "space_group": "P4/mmm", "property": "magnetic ground state among collinear orders", "method": {"name": "r²SCAN", "program": "dft", "known_error": "On metals of V to Ni other than oxides and halides in our tests, it told rightly whether a magnet has a net moment or is an antiferromagnet in 82 of 96, made strong magnets' net moments 14% too large on average, and gave moments to 13 of 22 that have no magnetic order. Its competing phases and elements may have used any of our builds. Put on one zero, their energies agreed within 0.13 meV per atom in nine of ten, but about one magnetic run in fifty ended in another state."}, "notes": ["The moments are spins alone, and a site's is that within a sphere whose radius is about 0.4 of its atom's shortest bond.", "A label such as Pt2 counts that element's sites, in the structure's order.", "The values with spin–orbit coupling rest on a further run, with no atom moved and the spins started along c. All the others leave it out.", "r²SCAN puts the magnetic metals Cr, Fe and Co too low in energy beside many of their compounds, so one that has been made can seem unstable, most of all where that element is among its competing phases.", "Plain r²SCAN's moments in the antiferromagnetic metals that we tested were about right where the measured ones are large, but 1 to 2 μB too high where those are about 2 μB or less. Plain r²SCAN also gives moments, small or large, to many metals that have no magnetic order."], "caution": "Some of these results are doubtful; see the notes after them.", "values": {"magnetic_order": "antiferromagnetic", "kind_of_order_is_decided_in_this_method": true, "net_moment_μB_per_formula_unit": 0.0, "site_moments_μB": {"Fe": [3.62, -3.62], "Pt2": [0.17, -0.17, 0.0], "Pt4": [0.11, -0.11, 0.0]}, "with_spin_orbit": {"sizes_of_spin_moments_μB": {"Fe": 3.61, "Pt": {"from": 0.0, "to": 0.17}}}, "without_it_on_the_same_k_points": {"sizes_of_spin_moments_μB": {"Fe": 3.63, "Pt": {"from": 0.0, "to": 0.17}}}, "list_of_orders": [{"order": "the ground state's order (spins opposed in half of the Fe–Fe pairs at 3.89 Å, none at 3.92 Å and all at 7.78 Å)", "energy_meV_per_magnetic_atom": -43}, {"order": "spins opposed in half of the Fe–Fe pairs at 3.89 Å, none at 3.92 Å and none at 7.78 Å", "energy_meV_per_magnetic_atom": -43}, {"order": "spins opposed in half of the Fe–Fe pairs at 3.89 Å, all at 3.92 Å and all at 7.78 Å", "energy_meV_per_magnetic_atom": -40}, {"order": "spins opposed in half of the Fe–Fe pairs at 3.89 Å, all at 3.92 Å and none at 7.78 Å", "energy_meV_per_magnetic_atom": -39}, {"order": "spins opposed in all of the Fe–Fe pairs at 3.89 Å, none at 3.92 Å and all at 7.78 Å", "energy_meV_per_magnetic_atom": -34}, {"order": "parallel spins", "energy_meV_per_magnetic_atom": 0}]}, "structure": {"cell": {"a": 3.885, "c": 11.723}, "sites": [["Fe", "2g", 0, 0, 0.3332], ["Pt", "1c", 0.5, 0.5, 0], ["Pt", "2e", 0, 0.5, 0.5], ["Pt", "2h", 0.5, 0.5, 0.3339], ["Pt", "4i", 0, 0.5, 0.169], ["Ga", "1a", 0, 0, 0]], "relaxed_in": "r²SCAN", "starting_structure": "a calculated one from the Alexandria database"}, "ground_state": {"method": "r²SCAN", "program": "dft", "energy_above_hull_meV_per_atom": 6}, "notes_on_the_results": {"notes": ["By their coarse meshes of k-points, the list's energies can be several meV off.", "Spins are opposed in half of the Fe–Fe pairs at 3.89 Å and in none at 3.91 Å. The spins form (101) layers 1.2 to 2.5 Å apart, two up and two down.", "This is the lowest state found from 14 collinear starts. The list's distances and energies, per Fe, are from rougher runs with fewer k-points, on the structure relaxed from parallel spins. With the two compared states relaxed and with the full k-points, this state lies 44 meV per Fe below parallel spins. The list leaves out further states, from −36 up.", "In its magnetic order, a distortion strains the crystal by up to 0.4%, which is averaged out in the structure that is given."]}}